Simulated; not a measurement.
{"formula": "Hf2ZnIn", "space_group": "P4/mmm", "property": "orbital make-up of the electronic states", "method": {"name": "r²SCAN, with Löwdin's projections of the states", "program": "our DFT code", "known_error": "In our tests on 61 crystals, our DFT code and VASP agreed within 0.05 eV on a centre and 1 point on a share nine times in ten, but another choice of orbitals often changes a share by 10 to 60% of itself, and typically moves a centre by 0.1 eV, or by 0.3 for an early metal's d and 0.7 for a metal's p."}, "notes": ["Our DFT code projects the states on free atoms' orbitals, made orthogonal by Löwdin's method, and our own script averages over energy, so counts and shares are approximate.", "A shell's centre is the mean energy of the middle 80% of its filled states, over all its element's atoms, and its marks are the means around their 10% and 90% points. Its count includes its share of the bonds, so a formally empty shell has one too.", "In our tests against measurement (in arXiv:1505.05245 and arXiv:2007.11150), r²SCAN put the d states of Zn and Cd 1.6 to 3.2 eV too high.", "Energies are from the Fermi level, and states are counted down to −17 eV. A shell may have gaps between its marks, so its centre is a mean and needn't be a level. Weight in a distant band can pull a mark far out, and the centre too.", "Densities of states are of both spins, and are converged to about 5%, except beside narrow peaks and in dips. Those at the Fermi level are averaged over about 0.1 eV, so beside a steep edge they take in its tail.", "The rest of the states lies in shells that aren't named, such as most elements' outer s, or in no orbital, as between the atoms. Most metals' empty p shells aren't projected on, so their neighbours' counts and shares take in part of that weight.", "These states are calculated without spin–orbit coupling, which would split Hf 5d and In 5p."], "structure": {"cell": {"a": 4.319, "c": 4.203}, "sites": [["Hf", "2e", 0, 0.5, 0.5], ["Zn", "1a", 0, 0, 0], ["In", "1c", 0.5, 0.5, 0]], "relaxed_in": "r²SCAN", "starting_structure": "a calculated one from the Alexandria database"}, "values": {"filled_shells": {"Hf 5d": {"electrons_per_atom": 3.3, "centre_eV": -1.77, "lower_mark_eV": -5.3, "upper_mark_eV": -0.3}, "Zn 3d": {"electrons_per_atom": 9.9, "centre_eV": -7.24, "lower_mark_eV": -7.4, "upper_mark_eV": -7.1}, "In 5s": {"electrons_per_atom": 1.1, "centre_eV": -6.46, "lower_mark_eV": -8.4, "upper_mark_eV": -3.5}, "In 5p": {"electrons_per_atom": 2.6, "centre_eV": -2.9, "lower_mark_eV": -6.3, "upper_mark_eV": -0.8}}, "states_at_the_fermi_level_per_eV_per_atom": 0.69, "mean_states_per_eV_per_atom_in_ranges_from_the_fermi_level": {"−1.5 to 0 eV": 0.73, "−0.3 to 0 eV": 0.73, "0 to 0.3 eV": 0.58, "0 to 1.5 eV": 0.47}, "shares_at_the_fermi_level_percent": {"Hf 5d": 80, "In 5p": 10, "the rest": 9}, "states_at_the_fermi_level_per_eV_per_atom_of_its_element": {"Hf 5d": 1.11, "Zn 3d": 0.012, "In 5s": 0.006, "In 5p": 0.28}}, "ground_state": {"method": "r²SCAN", "program": "our DFT code", "energy_above_hull_meV_per_atom": 63, "magnetic_order": "none"}, "notes_on_the_results": {"notes": ["Within 1.5 eV of the Fermi level the density of states, per eV and atom and averaged over about 0.1 eV, is highest (0.88) at −0.45 eV. It stays above half of that from −2.63 to +0.93 eV, which reaches beyond those 1.5 eV. Within 1.5 eV of the Fermi level it is lowest (0.37) at +1.10 eV."]}, "run_times": {"this_property": ["Our DFT code, r²SCAN single point with density of states (4 atoms, 576 k-points, 3,600-point k-mesh for the density of states): 27 s on 4 vCPUs (Intel Xeon)."]}}